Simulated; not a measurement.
{"formula": "Li5AlCl8", "space_group": "Cmmm", "property": "band gap", "method": {"name": "HSE06, without phonons or spin–orbit coupling, but for the values that name the coupling", "program": "dft"}, "notes": ["Coordinates of k are in the reciprocal axes of the conventional cell."], "structure": {"cell": {"a": 7.234, "b": 10.156, "c": 7.214}, "sites": [["Li", "2a", 0, 0, 0], ["Li", "8m", 0.25, 0.25, 0.2333], ["Al", "2d", 0, 0, 0.5], ["Cl", "4i", 0, 0.2486, 0], ["Cl", "4j", 0, 0.2306, 0.5], ["Cl", "8o", 0.2277, 0, 0.2715]], "relaxed_in": "r²SCAN", "starting_structure": "a calculated one, made by putting other elements into a structure from the Materials Project or the Crystallography Open Database and relaxing it with the learned potential PET-OMat"}, "values": {"band_gap_eV": 6.78, "gap_type": "indirect", "valence_top_at": "zone-boundary point k = (0, 0, 0.5)", "conduction_bottom_at": "Γ", "least_direct_gap_eV": 6.83, "least_direct_gap_at": "Γ", "band_gap_with_spin_orbit_eV": 6.77}, "ground_state": {"method": "r²SCAN", "program": "dft", "energy_above_hull_meV_per_atom": 8, "band_gap_eV": 6.09, "magnetic_order": "none"}, "notes_on_the_results": {"notes": ["The gap with spin–orbit coupling is HSE06's, less the 0.01 eV that the coupling takes from the gap in r²SCAN on this structure."], "on_the_method": {"known_error": "In our tests on 19 halides to which it gave over 6 eV, HSE06 was 2 eV narrower than the measured gap on average."}}, "run_times": {"this_property": ["HSE06 single point with band energies (14 atoms, 3×3×3 k-mesh, bands at 6 k-points): 19 s on 16 vCPUs (Intel Xeon).", "r²SCAN+SOC single point with band energies (14 atoms, 48 k-points, with a search for the band edges over many further k-points): 17 s on 16 vCPUs (Intel Xeon).", "Together these used 9.6 vCPU-minutes.", "Of these, the runs added for a study of the band edges with spin–orbit coupling (methods run: r²SCAN+SOC) used 4.5 vCPU-minutes.", "A calculation may also rest on runs that weren't added for it."]}}